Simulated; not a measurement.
{"material": "amorphous Ta₀.₇Si₀.₃O₂.₃₅ on InGaAs₂", "family": "amorphous insulators on silicon, germanium and other cubic channels", "design": {"channel": "InGaAs2", "host": "Ta", "guest": "Si", "share": 0.3, "nitrogen": 0}, "what": "one periodic stack of amorphous Ta₀.₇Si₀.₃O₂.₃₅ and InGaAs₂(001), with two interfaces", "formula": "Ga24In24Ta30As40O113Si13", "method": "A stack is periodic, with two abrupt interfaces on InGaAs₂(001), and has no native oxide, interlayer, hydrogen or fixed charge. Both of the channel's faces end in Ga and In. The insulator has just enough extra anions to take the electrons of the faces' cut bonds. The channel is an unstrained, ordered cell of eight atoms, and not a random alloy. The insulator was melted and quenched between the faces by the learned potential PET-MAD, with every mass set to 25 u, under restraints that keep the channel whole, its back bonds free of anions, the anions apart and the film unpolarised. Then r²SCAN relaxed it for up to about eight steps at one k-point, with the channel's inner planes held, and lined up the two sides by the potentials at their atoms. The insulator's edges are medians over 6 cells of the glass alone, which PET-MAD quenched and r²SCAN relaxed. They are from PBE0 with 1/ε∞ of exact exchange, in one snapshot of PET-MAD's zero-point and 300 K vibrations. The channel's edges are HSE06's at r²SCAN's lattice, with the valence edge raised as spin–orbit coupling raises r²SCAN's. The code is our DFT code, but for the channel's lattice and spin–orbit shift and the glass's ε∞, which are VASP's.", "check_against_measurements": {"summary": "This method failed its check, against internal photoemission from one group on 12 channels and photoemission from seven groups on silicon. Between channels, a change in the insulator's conduction edge over the channel's valence edge was 0.68 eV off (root mean square), where 0.5 was allowed and predicting no change gives 0.70. A change of insulator was 0.69 eV off for electrons, against 0.64, and 0.87 for holes, against 0.92. Without silica, both were about twice as far off as predicting no change. Against internal photoemission, the conduction edges of insulators other than silica lay 0.5 eV too low on silicon, on average, and 0.5 eV too high on germanium. Barriers for holes were 0.7 eV too high on average, and Al₂O₃'s and HfO₂'s on silicon 0.9 to 2.3 eV too high. Nine of the alloy channels weren't compared, SiGe among them. The channel's gap, which the barrier for electrons subtracts, is unchecked, as are the density, the permittivity and the bonds.", "properties": {}}, "caveats": ["The potential feels no long-range field, and it sets where the ions near the interface end up, and so the interface's dipole. Melting eight pairs again in r²SCAN moved their mean barriers by up to 0.7 eV, and the standard errors leave that out.", "A stack has a gap if r²SCAN gives it over 0.3 eV at its one k-point. The others are averaged in, and the mean is unsound if they are the majority.", "By our own rule, a cell is partly crystallised if its cations' strongest Bragg peak is over half a perfect crystal's. Glassy ones have 0.15 to 0.4 of it, and some lie between.", "The hybrid's gaps of these glasses can miss those of real films by about 2 eV either way. Silica's is 9.9 eV against a measured 8.9 (Afanas'ev and Stesmans, 2000)."], "this_stack": {"electron_barrier_ev": 2.138, "hole_barrier_ev": 3.529, "r2scan_gap_at_one_k_point_ev": 1.41}, "mean_of_all_stacks": {"electron_barrier_ev": 2.303, "hole_barrier_ev": 3.362, "percent_with_a_gap": 100.0}, "partly_crystallised": false, "strongest_bragg_peak_of_the_cations": 0.218, "mean_atom_of_the_channel_faces": {"bonds_to_insulator_anions": 2.188, "bonds_to_insulator_cations": 0.25, "bonds_along_the_face": 0.0, "share_with_under_four_bonds": 0.062}, "largest_force_left_ev_angstrom": 0.443, "quench_ps": 13.8, "structure_from_learned_potential": {"lattice_angstrom": [[11.782, 0.0, 0.0], [0.0, 11.782, 0.0], [0.0, 0.0, 34.087]], "sites_fractional": [["Ga", 0.9715, 0.9596, 0.4443], ["In", 0.2574, 0.2712, 0.4369], ["Ga", 0.9813, 0.5011, 0.4125], ["In", 0.2533, 0.7609, 0.4286], ["Ga", 0.5117, 0.0075, 0.4229], ["In", 0.7838, 0.2619, 0.4324], ["Ga", 0.4872, 0.4872, 0.4383], ["In", 0.7784, 0.7711, 0.4447], ["As", 0.1252, 0.3775, 0.3831], ["As", 0.3789, 0.1352, 0.39], ["As", 0.1101, 0.8853, 0.3898], ["As", 0.3936, 0.6268, 0.3924], ["As", 0.6153, 0.3712, 0.3953], ["As", 0.9005, 0.1221, 0.3897], ["As", 0.6234, 0.8608, 0.3902], ["As", 0.8633, 0.6425, 0.3845], ["Ga", 0.0028, 0.2472, 0.3452], ["In", 0.249, 0.0042, 0.3459], ["Ga", 0.0006, 0.7538, 0.345], ["In", 0.2576, 0.5082, 0.3445], ["Ga", 0.5018, 0.2523, 0.347], ["In", 0.7534, 0.0028, 0.3487], ["Ga", 0.506, 0.7498, 0.3461], ["In", 0.7402, 0.4956, 0.346], ["As", 0.1151, 0.125, 0.3024], ["As", 0.385, 0.375, 0.3024], ["As", 0.1151, 0.625, 0.3024], ["As", 0.385, 0.875, 0.3024], ["As", 0.6151, 0.125, 0.3024], ["As", 0.885, 0.375, 0.3024], ["As", 0.6151, 0.625, 0.3024], ["As", 0.885, 0.875, 0.3024], ["Ga", 0.0, 0.0, 0.2592], ["In", 0.25, 0.25, 0.2592], ["Ga", 0.0, 0.5, 0.2592], ["In", 0.25, 0.75, 0.2592], ["Ga", 0.5, 0.0, 0.2592], ["In", 0.75, 0.25, 0.2592], ["Ga", 0.5, 0.5, 0.2592], ["In", 0.75, 0.75, 0.2592], ["As", 0.1151, 0.375, 0.216], ["As", 0.385, 0.125, 0.216], ["As", 0.1151, 0.875, 0.216], ["As", 0.385, 0.625, 0.216], ["As", 0.6151, 0.375, 0.216], ["As", 0.885, 0.125, 0.216], ["As", 0.6151, 0.875, 0.216], ["As", 0.885, 0.625, 0.216], ["Ga", 0.0, 0.25, 0.1728], ["In", 0.25, 0.0, 0.1728], ["Ga", 0.0, 0.75, 0.1728], ["In", 0.25, 0.5, 0.1728], ["Ga", 0.5, 0.25, 0.1728], ["In", 0.75, 0.0, 0.1728], ["Ga", 0.5, 0.75, 0.1728], ["In", 0.75, 0.5, 0.1728], ["As", 0.1151, 0.125, 0.1296], ["As", 0.385, 0.375, 0.1296], ["As", 0.1151, 0.625, 0.1296], ["As", 0.385, 0.875, 0.1296], ["As", 0.6151, 0.125, 0.1296], ["As", 0.885, 0.375, 0.1296], ["As", 0.6151, 0.625, 0.1296], ["As", 0.885, 0.875, 0.1296], ["Ga", 0.9957, 0.0089, 0.0865], ["In", 0.2431, 0.2579, 0.0861], ["Ga", 0.0008, 0.5044, 0.0862], ["In", 0.2524, 0.7463, 0.0846], ["Ga", 0.4967, 0.0039, 0.0898], ["In", 0.7552, 0.2457, 0.0864], ["Ga", 0.4948, 0.5081, 0.0854], ["In", 0.7483, 0.75, 0.0862], ["As", 0.1202, 0.3878, 0.0398], ["As", 0.3709, 0.1164, 0.0459], ["As", 0.1081, 0.8795, 0.0472], ["As", 0.39, 0.6303, 0.0374], ["As", 0.6203, 0.3788, 0.0447], ["As", 0.8823, 0.1273, 0.0386], ["As", 0.5994, 0.8764, 0.0487], ["As", 0.8748, 0.6132, 0.044], ["Ga", 0.9852, 0.2758, 0.999], ["In", 0.2482, 0.9794, 0.9998], ["Ga", 0.9728, 0.7658, 0.0089], ["In", 0.2493, 0.5163, 0.9895], ["Ga", 0.4914, 0.2482, 0.0139], ["In", 0.7338, 0.9821, 0.0022], ["Ga", 0.475, 0.7911, 0.9903], ["In", 0.7556, 0.4743, 0.9923], ["Si", 0.7213, 0.0535, 0.4727], ["O", 0.1209, 0.0145, 0.6686], ["Ta", 0.8872, 0.4809, 0.6389], ["Ta", 0.4626, 0.5596, 0.8231], ["O", 0.0643, 0.7296, 0.968], ["Si", 0.8579, 0.9152, 0.937], ["O", 0.4703, 0.5819, 0.5829], ["O", 0.2901, 0.8785, 0.6848], ["O", 0.7179, 0.9769, 0.7275], ["Ta", 0.8413, 0.6316, 0.5412], ["O", 0.6145, 0.8473, 0.9665], ["Ta", 0.6157, 0.8899, 0.6219], ["Ta", 0.1404, 0.7035, 0.9216], ["O", 0.3728, 0.4669, 0.9414], ["Si", 0.8362, 0.4779, 0.8527], ["O", 0.9646, 0.9067, 0.627], ["O", 0.3589, 0.2986, 0.7306], ["O", 0.5963, 0.6362, 0.8043], ["O", 0.2968, 0.9486, 0.6132], ["O", 0.3281, 0.4185, 0.6517], ["O", 0.639, 0.9939, 0.5051], ["O", 0.7211, 0.4072, 0.8452], ["O", 0.4554, 0.4767, 0.8753], ["O", 0.4736, 0.4125, 0.7954], ["O", 0.6263, 0.4031, 0.6157], ["Si", 0.7766, 0.0307, 0.6879], ["O", 0.7491, 0.5642, 0.6521], ["O", 0.7889, 0.1671, 0.4837], ["Si", 0.3372, 0.078, 0.8435], ["O", 0.4875, 0.9097, 0.6534], ["Ta", 0.0972, 0.17, 0.5082], ["O", 0.965, 0.7948, 0.4565], ["O", 0.058, 0.8621, 0.8333], ["O", 0.2569, 0.1955, 0.4975], ["O", 0.519, 0.7721, 0.5187], ["Ta", 0.1256, 0.0034, 0.9041], ["O", 0.4979, 0.6842, 0.9408], ["O", 0.8667, 0.7631, 0.5766], ["Si", 0.0437, 0.6996, 0.4799], ["O", 0.3612, 0.7428, 0.6237], ["Ta", 0.1756, 0.617, 0.7817], ["O", 0.6375, 0.7393, 0.6204], ["O", 0.6013, 0.9983, 0.7944], ["O", 0.1935, 0.2625, 0.657], ["O", 0.0431, 0.4242, 0.6244], ["O", 0.0272, 0.6529, 0.8029], ["Ta", 0.4483, 0.2653, 0.7748], ["O", 0.0359, 0.088, 0.8635], ["Si", 0.5854, 0.9902, 0.8422], ["Ta", 0.5216, 0.6196, 0.528], ["Ta", 0.6736, 0.0988, 0.7601], ["O", 0.9116, 0.0119, 0.692], ["Ta", 0.9557, 0.1434, 0.8206], ["O", 0.8215, 0.3413, 0.6492], ["O", 0.9343, 0.4394, 0.8223], ["O", 0.1738, 0.7402, 0.4802], ["O", 0.1842, 0.8519, 0.9048], ["O", 0.8124, 0.9519, 0.4582], ["O", 0.5628, 0.5459, 0.4808], ["O", 0.8663, 0.5331, 0.5884], ["O", 0.3656, 0.5717, 0.5158], ["O", 0.5759, 0.2733, 0.8873], ["O", 0.4579, 0.0237, 0.8546], ["O", 0.1814, 0.0738, 0.5517], ["Ta", 0.3305, 0.211, 0.5555], ["Si", 0.0081, 0.9369, 0.6708], ["Ta", 0.9579, 0.7428, 0.8399], ["O", 0.3291, 0.8774, 0.5334], ["Ta", 0.6868, 0.7234, 0.8394], ["O", 0.8223, 0.6134, 0.8417], ["O", 0.0875, 0.2662, 0.4628], ["O", 0.966, 0.5557, 0.6827], ["O", 0.1529, 0.4664, 0.8048], ["O", 0.1061, 0.5169, 0.9438], ["Si", 0.3601, 0.8632, 0.6447], ["O", 0.1926, 0.7811, 0.7783], ["O", 0.667, 0.5943, 0.5587], ["O", 0.7418, 0.6344, 0.9685], ["O", 0.0576, 0.2694, 0.9497], ["Ta", 0.0094, 0.409, 0.4927], ["O", 0.6518, 0.6481, 0.8854], ["Si", 0.2349, 0.0036, 0.6949], ["O", 0.0519, 0.2631, 0.8069], ["O", 0.7812, 0.0249, 0.9461], ["O", 0.4349, 0.6795, 0.8599], ["O", 0.9901, 0.6809, 0.5227], ["O", 0.8968, 0.388, 0.972], ["O", 0.6263, 0.441, 0.9463], ["Ta", 0.38, 0.6089, 0.908], ["Ta", 0.6676, 0.2665, 0.6466], ["O", 0.2543, 0.5038, 0.591], ["O", 0.1977, 0.9955, 0.7403], ["O", 0.5356, 0.1679, 0.7414], ["O", 0.1403, 0.603, 0.7307], ["O", 0.0305, 0.6968, 0.626], ["O", 0.5634, 0.9286, 0.5737], ["Ta", 0.1857, 0.3686, 0.6153], ["O", 0.0414, 0.0402, 0.4843], ["O", 0.8717, 0.8618, 0.9827], ["Ta", 0.3541, 0.5758, 0.6274], ["Si", 0.9825, 0.7979, 0.5983], ["O", 0.7882, 0.8162, 0.912], ["O", 0.374, 0.3543, 0.5351], ["O", 0.8169, 0.8134, 0.8241], ["Ta", 0.3554, 0.2598, 0.6726], ["O", 0.7643, 0.6916, 0.4978], ["Ta", 0.69, 0.2422, 0.8499], ["O", 0.156, 0.0494, 0.9536], ["O", 0.0054, 0.687, 0.8884], ["O", 0.2581, 0.089, 0.8815], ["Ta", 0.6673, 0.7264, 0.9357], ["Ta", 0.0812, 0.6631, 0.6786], ["O", 0.3626, 0.1872, 0.8137], ["Si", 0.061, 0.3895, 0.8274], ["O", 0.9094, 0.3936, 0.4466], ["O", 0.0393, 0.8165, 0.6937], ["O", 0.6655, 0.1619, 0.6111], ["O", 0.0842, 0.3761, 0.8744], ["O", 0.7303, 0.1608, 0.6929], ["O", 0.3533, 0.4151, 0.4611], ["O", 0.2795, 0.6649, 0.9516], ["O", 0.6062, 0.8575, 0.8523], ["O", 0.6732, 0.0792, 0.8605], ["O", 0.4411, 0.9503, 0.4672], ["Ta", 0.4903, 0.9442, 0.5199], ["Ta", 0.5075, 0.3735, 0.9244], ["O", 0.0381, 0.5701, 0.4593], ["O", 0.3648, 0.2275, 0.6083], ["Ta", 0.6208, 0.5621, 0.6182], ["O", 0.2349, 0.6168, 0.8831], ["O", 0.6082, 0.2324, 0.8027], ["O", 0.8095, 0.1388, 0.7863], ["O", 0.3255, 0.1029, 0.6863], ["O", 0.5155, 0.2662, 0.6688], ["O", 0.6371, 0.0922, 0.4369], ["O", 0.0134, 0.0267, 0.7867], ["O", 0.8498, 0.2206, 0.8562], ["O", 0.9893, 0.279, 0.5265], ["O", 0.2229, 0.6191, 0.6607], ["Ta", 0.1473, 0.9318, 0.7882], ["Si", 0.3092, 0.4498, 0.507], ["O", 0.3681, 0.8858, 0.9752], ["O", 0.4249, 0.086, 0.5402], ["O", 0.9769, 0.9386, 0.9158], ["O", 0.0903, 0.8372, 0.5701], ["O", 0.1702, 0.4426, 0.5071], ["O", 0.4699, 0.2636, 0.9619], ["O", 0.2665, 0.9875, 0.8169], ["O", 0.8958, 0.4876, 0.5177], ["Ta", 0.2205, 0.9274, 0.5661], ["O", 0.4989, 0.5679, 0.655], ["Ta", 0.0132, 0.4033, 0.9245], ["O", 0.1775, 0.2763, 0.5693], ["O", 0.3379, 0.5992, 0.7928], ["O", 0.7346, 0.9632, 0.6493], ["O", 0.8797, 0.4616, 0.8975]]}, "structure_after_r2scan": {"lattice_angstrom": [[11.782, 0.0, 0.0], [0.0, 11.782, 0.0], [0.0, 0.0, 34.087]], "sites_fractional": [["Ga", 0.976, 0.9337, 0.444], ["In", 0.2485, 0.2469, 0.4314], ["Ga", 0.9902, 0.4911, 0.4097], ["In", 0.2858, 0.7779, 0.4412], ["Ga", 0.5048, 0.9784, 0.4193], ["In", 0.782, 0.244, 0.4307], ["Ga", 0.4834, 0.4641, 0.4331], ["In", 0.78, 0.7484, 0.4432], ["As", 0.1285, 0.367, 0.3799], ["As", 0.38, 0.1185, 0.388], ["As", 0.1212, 0.8676, 0.3936], ["As", 0.3911, 0.624, 0.3955], ["As", 0.6164, 0.3552, 0.3923], ["As", 0.9051, 0.1108, 0.3881], ["As", 0.6275, 0.8431, 0.3874], ["As", 0.8687, 0.6316, 0.3832], ["Ga", 0.9969, 0.2432, 0.3439], ["In", 0.2414, 0.9953, 0.3459], ["Ga", 0.0033, 0.7519, 0.3455], ["In", 0.2593, 0.5105, 0.3457], ["Ga", 0.498, 0.2442, 0.3456], ["In", 0.7506, 0.9989, 0.3485], ["Ga", 0.4987, 0.7409, 0.3459], ["In", 0.7371, 0.4902, 0.3456], ["As", 0.1151, 0.125, 0.3024], ["As", 0.385, 0.375, 0.3024], ["As", 0.1151, 0.625, 0.3024], ["As", 0.385, 0.875, 0.3024], ["As", 0.6151, 0.125, 0.3024], ["As", 0.885, 0.375, 0.3024], ["As", 0.6151, 0.625, 0.3024], ["As", 0.885, 0.875, 0.3024], ["Ga", 0.0, 0.0, 0.2592], ["In", 0.25, 0.25, 0.2592], ["Ga", 0.0, 0.5, 0.2592], ["In", 0.25, 0.75, 0.2592], ["Ga", 0.5, 0.0, 0.2592], ["In", 0.75, 0.25, 0.2592], ["Ga", 0.5, 0.5, 0.2592], ["In", 0.75, 0.75, 0.2592], ["As", 0.1151, 0.375, 0.216], ["As", 0.385, 0.125, 0.216], ["As", 0.1151, 0.875, 0.216], ["As", 0.385, 0.625, 0.216], ["As", 0.6151, 0.375, 0.216], ["As", 0.885, 0.125, 0.216], ["As", 0.6151, 0.875, 0.216], ["As", 0.885, 0.625, 0.216], ["Ga", 0.0, 0.25, 0.1728], ["In", 0.25, 0.0, 0.1728], ["Ga", 0.0, 0.75, 0.1728], ["In", 0.25, 0.5, 0.1728], ["Ga", 0.5, 0.25, 0.1728], ["In", 0.75, 0.0, 0.1728], ["Ga", 0.5, 0.75, 0.1728], ["In", 0.75, 0.5, 0.1728], ["As", 0.1151, 0.125, 0.1296], ["As", 0.385, 0.375, 0.1296], ["As", 0.1151, 0.625, 0.1296], ["As", 0.385, 0.875, 0.1296], ["As", 0.6151, 0.125, 0.1296], ["As", 0.885, 0.375, 0.1296], ["As", 0.6151, 0.625, 0.1296], ["As", 0.885, 0.875, 0.1296], ["Ga", 0.9978, 0.0041, 0.0872], ["In", 0.241, 0.2593, 0.0864], ["Ga", 0.999, 0.5048, 0.0856], ["In", 0.2533, 0.744, 0.0842], ["Ga", 0.4965, 0.0035, 0.0904], ["In", 0.7541, 0.2465, 0.0869], ["Ga", 0.4971, 0.5057, 0.086], ["In", 0.75, 0.7466, 0.0858], ["As", 0.1189, 0.3874, 0.0385], ["As", 0.365, 0.1111, 0.0472], ["As", 0.1031, 0.8718, 0.0468], ["As", 0.396, 0.6282, 0.0377], ["As", 0.6173, 0.3748, 0.0445], ["As", 0.8864, 0.1282, 0.0404], ["As", 0.6049, 0.8821, 0.0481], ["As", 0.8696, 0.6062, 0.0421], ["Ga", 0.9811, 0.2742, 1.0], ["In", 0.2418, 0.9779, 0.0009], ["Ga", 0.9703, 0.7567, 0.0078], ["In", 0.2608, 0.5052, 0.9908], ["Ga", 0.4879, 0.2409, 0.0165], ["In", 0.7436, 0.9903, 0.0041], ["Ga", 0.4748, 0.8014, 0.9985], ["In", 0.7457, 0.4701, 0.9898], ["Si", 0.7177, 0.0267, 0.4668], ["O", 0.1128, 0.9568, 0.6703], ["Ta", 0.8943, 0.4089, 0.6274], ["Ta", 0.45, 0.5063, 0.8192], ["O", 0.0497, 0.711, 0.9646], ["Si", 0.846, 0.8977, 0.9385], ["O", 0.4696, 0.5234, 0.5782], ["O", 0.2829, 0.8163, 0.678], ["O", 0.7009, 0.9399, 0.7237], ["Ta", 0.8402, 0.5915, 0.5364], ["O", 0.5858, 0.8399, 0.9613], ["Ta", 0.6108, 0.828, 0.6163], ["Ta", 0.1211, 0.6693, 0.9185], ["O", 0.3677, 0.4438, 0.9405], ["Si", 0.8187, 0.4284, 0.8484], ["O", 0.9614, 0.8567, 0.6252], ["O", 0.3624, 0.2364, 0.7265], ["O", 0.586, 0.5774, 0.8016], ["O", 0.2814, 0.8842, 0.6053], ["O", 0.3301, 0.3518, 0.6479], ["O", 0.6376, 0.947, 0.4957], ["O", 0.7048, 0.3542, 0.8422], ["O", 0.44, 0.4337, 0.8729], ["O", 0.4664, 0.354, 0.793], ["O", 0.6141, 0.3383, 0.6061], ["Si", 0.7686, 0.9736, 0.6831], ["O", 0.7515, 0.4885, 0.6426], ["O", 0.7785, 0.1413, 0.4809], ["Si", 0.3264, 0.0271, 0.8423], ["O", 0.4761, 0.852, 0.6437], ["Ta", 0.0953, 0.1445, 0.5067], ["O", 0.9647, 0.7712, 0.4573], ["O", 0.0305, 0.8144, 0.8242], ["O", 0.2536, 0.1551, 0.4885], ["O", 0.5261, 0.7204, 0.5099], ["Ta", 0.1157, 0.9712, 0.904], ["O", 0.4782, 0.6633, 0.9282], ["O", 0.8627, 0.7136, 0.5763], ["Si", 0.0478, 0.6784, 0.4796], ["O", 0.3531, 0.6785, 0.618], ["Ta", 0.1619, 0.5663, 0.7781], ["O", 0.6264, 0.6774, 0.617], ["O", 0.5897, 0.9302, 0.7988], ["O", 0.1992, 0.1923, 0.6516], ["O", 0.05, 0.3441, 0.6175], ["O", 0.0105, 0.6014, 0.798], ["Ta", 0.4468, 0.2087, 0.7732], ["O", 0.0276, 0.0407, 0.8597], ["Si", 0.5728, 0.9343, 0.8473], ["Ta", 0.5253, 0.5697, 0.5241], ["Ta", 0.6622, 0.0334, 0.7658], ["O", 0.9002, 0.9441, 0.6918], ["Ta", 0.9505, 0.0951, 0.8171], ["O", 0.8168, 0.2717, 0.629], ["O", 0.9185, 0.3881, 0.819], ["O", 0.1712, 0.7364, 0.4852], ["O", 0.1677, 0.8203, 0.9012], ["O", 0.8133, 0.9317, 0.4512], ["O", 0.5651, 0.4935, 0.4785], ["O", 0.886, 0.4827, 0.5811], ["O", 0.3664, 0.5325, 0.512], ["O", 0.572, 0.2325, 0.8914], ["O", 0.4449, 0.9736, 0.8566], ["O", 0.2003, 0.0216, 0.5419], ["Ta", 0.3353, 0.1586, 0.543], ["Si", 0.0015, 0.8763, 0.6701], ["Ta", 0.9363, 0.6925, 0.834], ["O", 0.3422, 0.8239, 0.5285], ["Ta", 0.6662, 0.6699, 0.8391], ["O", 0.8035, 0.5617, 0.8352], ["O", 0.0816, 0.2356, 0.4597], ["O", 0.9688, 0.4923, 0.671], ["O", 0.1392, 0.4189, 0.803], ["O", 0.0856, 0.498, 0.9366], ["Si", 0.3485, 0.8021, 0.6368], ["O", 0.1824, 0.7279, 0.7773], ["O", 0.6702, 0.5407, 0.5552], ["O", 0.6874, 0.6304, 0.9744], ["O", 0.0472, 0.2506, 0.9507], ["Ta", 0.0105, 0.3812, 0.487], ["O", 0.66, 0.6064, 0.8877], ["Si", 0.2338, 0.9407, 0.692], ["O", 0.0441, 0.2176, 0.8052], ["O", 0.7753, 0.013, 0.9455], ["O", 0.4308, 0.6334, 0.8527], ["O", 0.9891, 0.6437, 0.5207], ["O", 0.8868, 0.3776, 0.9711], ["O", 0.6211, 0.4158, 0.9443], ["Ta", 0.3663, 0.5763, 0.9031], ["Ta", 0.6635, 0.1936, 0.6323], ["O", 0.2583, 0.4346, 0.5865], ["O", 0.2089, 0.9319, 0.7385], ["O", 0.549, 0.1226, 0.74], ["O", 0.1282, 0.5512, 0.7267], ["O", 0.0469, 0.654, 0.6197], ["O", 0.5671, 0.8677, 0.566], ["Ta", 0.1962, 0.2938, 0.6082], ["O", 0.0284, 0.014, 0.4869], ["O", 0.8643, 0.8544, 0.9851], ["Ta", 0.3535, 0.5115, 0.6234], ["Si", 0.9823, 0.7526, 0.5949], ["O", 0.7756, 0.7966, 0.9162], ["O", 0.3741, 0.3082, 0.526], ["O", 0.7904, 0.7643, 0.8231], ["Ta", 0.357, 0.1973, 0.6707], ["O", 0.7624, 0.6638, 0.4959], ["Ta", 0.679, 0.1902, 0.8528], ["O", 0.1506, 0.0265, 0.9519], ["O", 0.9873, 0.6535, 0.8836], ["O", 0.2465, 0.0547, 0.8788], ["Ta", 0.6404, 0.7153, 0.9336], ["Ta", 0.0803, 0.6027, 0.6722], ["O", 0.3562, 0.1276, 0.8096], ["Si", 0.0467, 0.3435, 0.8257], ["O", 0.9161, 0.3738, 0.4399], ["O", 0.0319, 0.7534, 0.6905], ["O", 0.6537, 0.0878, 0.5972], ["O", 0.0691, 0.3359, 0.8727], ["O", 0.7372, 0.1039, 0.6748], ["O", 0.3521, 0.3857, 0.4546], ["O", 0.2624, 0.6336, 0.9471], ["O", 0.5922, 0.8046, 0.8607], ["O", 0.6606, 0.0271, 0.8636], ["O", 0.4262, 0.8933, 0.4598], ["Ta", 0.4978, 0.8898, 0.5145], ["Ta", 0.5018, 0.3449, 0.9243], ["O", 0.0499, 0.5524, 0.4571], ["O", 0.351, 0.1799, 0.5965], ["Ta", 0.6182, 0.4956, 0.6126], ["O", 0.2224, 0.5965, 0.8774], ["O", 0.5965, 0.168, 0.8059], ["O", 0.8036, 0.0766, 0.7844], ["O", 0.3265, 0.0378, 0.6826], ["O", 0.5118, 0.1899, 0.6583], ["O", 0.6258, 0.0689, 0.4342], ["O", 0.0192, 0.9899, 0.7811], ["O", 0.8388, 0.1697, 0.8526], ["O", 0.985, 0.2574, 0.522], ["O", 0.223, 0.5504, 0.6572], ["Ta", 0.1417, 0.8816, 0.7858], ["Si", 0.3112, 0.4114, 0.5009], ["O", 0.3481, 0.8611, 0.9805], ["O", 0.4368, 0.038, 0.5298], ["O", 0.9659, 0.9161, 0.9172], ["O", 0.0762, 0.8021, 0.5635], ["O", 0.1729, 0.4071, 0.5015], ["O", 0.4616, 0.2454, 0.9644], ["O", 0.2565, 0.9305, 0.818], ["O", 0.8853, 0.4557, 0.5087], ["Ta", 0.2172, 0.8719, 0.5555], ["O", 0.4976, 0.5024, 0.6505], ["Ta", 0.9978, 0.3766, 0.922], ["O", 0.1725, 0.2172, 0.5577], ["O", 0.3256, 0.5431, 0.7884], ["O", 0.7247, 0.8911, 0.6482], ["O", 0.8612, 0.4193, 0.8935]]}, "definitions": "The barrier for holes is the channel's valence edge less the insulator's, and that for electrons is the insulator's conduction edge less the channel's. By our own rule, the glass's valence edge passes over one filled level for every 20 anions, which in oxides usually puts it 0.2 to 0.7 eV under the highest, and with nitrogen can put it further. Its conduction edge passes over up to as many empty levels that are spread over fewer than ten atoms.", "run_times": ["r²SCAN and HSE06 on the channel's crystal in our DFT code (8 atoms): 279 s on 16 vCPUs (AMD EPYC).", "melt, quench and vibrations of the glass with PET-MAD, 6 runs (104 atoms): 1,249 to 1,874 s each on 4 vCPUs (AMD EPYC, Intel Xeon).", "r²SCAN relaxation of the glass in our DFT code, 6 runs (104 atoms): 142 to 403 s each on 16 vCPUs (AMD EPYC, Intel Xeon).", "levels of the glass in our DFT code, once with HSE06 and twice with dielectric-dependent PBE0, 6 runs (104 atoms): 232 to 567 s each on 16 vCPUs (AMD EPYC, Intel Xeon).", "melt and quench of the insulator on the channel with PET-MAD, 10 runs (244 atoms): 853 to 1,326 s each on 16 vCPUs (AMD EPYC, Intel Xeon).", "r²SCAN relaxation of the stack in our DFT code, 10 runs (244 atoms): 240 to 508 s each on 16 vCPUs (AMD EPYC, Intel Xeon)."]}